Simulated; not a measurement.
{"material": "amorphous Si₃₈Ge₂₈Te₃₄", "family": "selector and phase-change alloys", "design": {"base": "Te", "second": "Ge", "second_percent": 28, "third": "Si", "third_percent": 38, "fourth": null, "fourth_percent": 0}, "nominal_atomic_percent": {"Ge": 28.0, "Si": 38.0, "Te": 34.0}, "method": "One cell of this glass, which learned potentials quenched from the melt and DFT then relaxed. One cell's values scatter about the glass's. The melts were cooled under a load, which was chosen to bring six trial glasses near their measured densities. So fast a quench leaves more disorder than a real glass has, and the composition may really crystallise or unmix. VASP then calculated the cells in r²SCAN+rVV10 at one k-point, without spin. A cell counts as relaxed if no force is over 0.15 eV/Å. A learned potential proposes how the ions follow a strain or a field, and directions in which it slides are pinned. That can leave one cell's modulus a fifth too high. The moduli are Voigt's averages, an upper bound. Neighbours are counted within 0.4 Å of the sum of their covalent radii but not across four-membered rings, and their means are over the atoms. The mean bond length averages each kind of bond's median. The formation energy is from the elements' crystals and molecules, whose runs had their own cutoff and k-meshes, with no correction. The electrons' responses are plain r²SCAN's. The spectrum is of independent electrons on a finer mesh, with the empty bands raised by HSE06's shift. Tauc's line is fitted where α is 100,000 to 400,000 per cm. The index is at 1550 nm, from that spectrum alone. The index leaves out the defects' absorption, below the Tauc gap or under 0.25 eV in r²SCAN. A nearly gapless cell's index can be a fifth from the others'.", "check_against_measurements": {"summary": "Against measurements on chalcogenide films and glasses, this method's mean error, and its root-mean-square error in a change, were: density 3% low and 4% (32 cases, and 1 with no value); Young's modulus 14% low and 20% (32 cases); index 7% high and 11% (18 cases); dielectric constant κ 4% high and 24% (8 cases, and 2 with no value); Tauc gap 22% low and 29% (27 cases). Over amorphous materials of all sorts, they were 1% high and 2% for 50 bond lengths, and 1% high and 13% for 53 coordination numbers. Between like materials the Tauc gap did no better than predicting no change. There were too few cases to judge dielectric constant κ. No formation energy or thermal conductivity was compared.", "properties": {"density": {"bar": "met", "least_change_taken_as_resolved": "10%"}, "Young's modulus": {"bar": "missed, with an error in a change of 20%, against a bar of 13% and 44% for predicting no change", "least_change_taken_as_resolved": "22%"}, "refractive index": {"bar": "missed, with an error in a change of 11%, against a bar of 3.5% and 22% for predicting no change", "least_change_taken_as_resolved": "13%"}, "mean bond length": {"bar": "missed, with an error in a change of 2.7% among films, against a bar of 2% and 22% for predicting no change", "least_change_taken_as_resolved": "4%"}, "mean coordination number": {"bar": "missed, with an error in a change of 13% (15% among films), against a bar of 10% and 69% for predicting no change", "least_change_taken_as_resolved": "17%"}}, "failed": {"Tauc gap, between like materials": "an error in a change of 29%, against a bar of 9% and 24% for predicting no change"}}, "atoms_in_the_cell": {"Ge": 28, "Si": 38, "Te": 34}, "density_g_per_cm3": 4.59, "youngs_modulus_gpa": 52.805, "mean_coordination": 3.38, "mean_bond_length_angstrom": 2.505, "formation_energy_ev_per_atom": 0.104, "static_dielectric_constant": 18.113, "refractive_index": 4.261, "tauc_gap_ev": 0.617, "bulk_modulus_gpa": 34.516, "shear_modulus_gpa": 21.207, "electronic_dielectric_constant": 14.162, "hse06_gap_between_levels_at_gamma_ev": 0.791, "failures": [], "structure_from_the_learned_potential": {"cubic_cell_side_angstrom": 14.001, "positions_angstrom": {"Ge": [[3.387, 8.478, 8.85], [2.112, 10.218, 4.724], [10.369, 5.16, 12.264], [8.725, 3.68, 11.048], [5.916, 2.895, 6.572], [9.657, 1.99, 9.479], [11.088, 12.548, 4.412], [9.035, 3.257, 2.976], [1.134, 2.205, 12.426], [10.945, 9.331, 2.067], [1.342, 3.828, 10.583], [4.463, 11.327, 4.95], [7.024, 11.519, 4.819], [2.777, 11.936, 13.846], [6.578, 3.85, 2.708], [5.186, 7.851, 12.395], [6.416, 6.19, 8.23], [6.351, 0.98, 5.076], [9.776, 13.804, 6.17], [1.057, 10.152, 2.457], [4.824, 3.307, 13.059], [3.415, 1.3, 12.734], [0.222, 13.075, 9.606], [2.192, 2.625, 8.577], [2.666, 7.798, 5.126], [6.459, 4.436, 11.663], [2.285, 0.262, 9.14], [0.005, 2.276, 7.234]], "Si": [[4.614, 3.059, 8.602], [3.851, 8.52, 0.3], [12.78, 0.737, 8.712], [9.998, 13.037, 2.309], [13.484, 13.016, 4.645], [13.183, 8.704, 2.737], [9.696, 7.3, 1.416], [10.486, 5.118, 2.203], [13.897, 11.156, 8.192], [0.908, 11.827, 6.154], [5.082, 5.052, 9.825], [3.824, 6.868, 10.658], [2.276, 6.286, 3.237], [10.871, 13.452, 8.283], [3.862, 6.478, 1.449], [6.745, 9.244, 11.204], [3.913, 13.99, 10.803], [10.652, 10.164, 4.338], [6.034, 6.224, 5.808], [11.517, 4.39, 0.232], [9.646, 1.272, 1.563], [13.974, 6.479, 2.473], [0.042, 6.638, 12.458], [3.184, 4.967, 13.724], [12.974, 1.143, 12.233], [12.278, 6.017, 11.037], [6.189, 5.938, 1.504], [9.013, 6.898, 13.19], [13.627, 5.42, 0.395], [2.118, 5.781, 11.768], [13.075, 4.148, 9.937], [5.869, 2.313, 0.958], [6.761, 6.216, 13.228], [1.854, 9.709, 0.192], [2.683, 13.2, 7.002], [5.24, 4.294, 4.743], [8.156, 3.906, 6.726], [11.932, 2.152, 10.366]], "Te": [[10.737, 11.42, 0.472], [2.762, 3.988, 4.261], [9.572, 13.491, 10.44], [0.471, 8.814, 8.938], [0.451, 12.703, 2.31], [12.012, 1.869, 0.63], [6.332, 8.765, 8.695], [1.306, 3.505, 0.763], [3.834, 11.48, 11.329], [7.453, 7.976, 2.354], [5.92, 1.128, 9.785], [9.197, 8.887, 11.624], [8.591, 9.593, 5.661], [2.965, 6.327, 7.302], [13.421, 12.663, 12.071], [7.521, 12.58, 2.524], [12.838, 4.592, 7.477], [5.182, 8.379, 4.77], [13.838, 1.528, 4.717], [6.7, 11.754, 11.211], [3.762, 0.132, 4.846], [4.387, 11.48, 7.599], [12.419, 5.022, 3.86], [4.748, 10.667, 1.259], [8.494, 5.903, 5.159], [12.59, 8.814, 5.239], [7.93, 1.366, 13.713], [4.037, 0.574, 1.195], [7.286, 13.189, 6.864], [9.898, 2.45, 5.491], [8.953, 5.303, 8.772], [11.765, 7.917, 9.489], [11.396, 11.022, 7.918], [13.641, 9.04, 13.094]]}}, "structure_relaxed_by_dft": {"cubic_cell_side_angstrom": 13.91, "positions_angstrom": {"Ge": [[3.363, 8.504, 8.755], [2.154, 10.275, 4.667], [10.302, 5.191, 12.125], [8.691, 3.704, 10.893], [5.876, 2.871, 6.57], [9.612, 1.971, 9.342], [11.022, 12.375, 4.38], [8.984, 3.193, 2.95], [1.254, 1.996, 12.287], [10.863, 9.192, 2.142], [1.399, 3.744, 10.553], [4.291, 11.684, 4.439], [6.924, 11.27, 4.591], [2.616, 11.806, 13.533], [6.541, 3.833, 2.729], [5.11, 7.913, 12.347], [6.434, 6.318, 8.225], [6.132, 0.987, 4.985], [9.67, 13.701, 6.01], [1.006, 10.101, 2.489], [4.817, 3.145, 12.91], [3.543, 0.943, 12.607], [0.327, 12.921, 9.657], [2.274, 2.479, 8.622], [2.669, 7.844, 5.104], [6.436, 4.432, 11.597], [2.482, 0.125, 9.292], [0.141, 2.224, 7.198]], "Si": [[4.616, 3.086, 8.604], [3.77, 8.485, 0.333], [12.824, 0.68, 8.624], [9.978, 12.874, 2.274], [13.375, 12.905, 4.618], [13.101, 8.592, 2.726], [9.602, 7.23, 1.419], [10.427, 5.049, 2.16], [13.832, 11.034, 8.202], [0.88, 11.739, 6.154], [5.082, 5.117, 9.759], [3.8, 6.911, 10.583], [2.282, 6.284, 3.226], [10.899, 13.391, 8.053], [3.844, 6.418, 1.443], [6.49, 9.575, 11.316], [4.291, 13.288, 10.814], [10.576, 9.994, 4.425], [5.958, 6.216, 5.799], [11.461, 4.334, 0.18], [9.637, 1.2, 1.582], [0.009, 6.392, 2.41], [0.096, 6.561, 12.375], [3.216, 4.839, 13.634], [12.906, 1.087, 12.124], [12.231, 5.998, 10.945], [6.169, 5.931, 1.506], [8.959, 6.96, 13.067], [13.602, 5.285, 0.36], [2.168, 5.717, 11.702], [13.041, 4.091, 9.895], [5.875, 2.292, 0.966], [6.714, 6.256, 13.133], [1.75, 9.641, 0.247], [2.595, 13.145, 7.033], [5.17, 4.285, 4.737], [8.121, 3.85, 6.668], [11.888, 2.09, 10.245]], "Te": [[10.572, 11.209, 0.463], [2.682, 3.99, 4.263], [9.459, 13.339, 10.096], [0.451, 8.632, 8.847], [0.373, 12.636, 2.249], [11.991, 1.843, 0.607], [6.235, 8.939, 8.752], [1.366, 3.335, 0.733], [3.057, 10.966, 11.001], [7.409, 7.98, 2.379], [5.94, 1.163, 9.691], [8.988, 9.048, 11.607], [8.653, 9.501, 5.908], [2.997, 6.248, 7.212], [13.197, 12.497, 12.025], [7.487, 12.839, 2.491], [12.898, 4.578, 7.428], [5.214, 8.416, 4.864], [13.62, 1.526, 4.68], [6.567, 12.064, 11.745], [3.41, 0.558, 5.0], [4.365, 11.414, 7.25], [12.341, 4.987, 3.84], [4.651, 10.696, 1.202], [8.404, 5.843, 5.071], [12.556, 8.642, 5.232], [8.011, 1.541, 13.589], [4.066, 0.558, 1.303], [7.206, 13.033, 6.671], [9.903, 2.458, 5.437], [8.94, 5.33, 8.633], [11.619, 8.011, 9.582], [11.347, 10.916, 7.829], [13.45, 8.89, 13.096]]}}, "run_times": ["melt and quench on a learned NEP in LAMMPS, and an anneal on PET-MAD-S 1.6, 6 runs (100 atoms): 1,461 to 2,010 s each on 4 vCPUs (AMD EPYC).", "r²SCAN+rVV10 relaxation in VASP, 6 runs (100 atoms): 330 to 3,017 s each on 16 vCPUs (AMD EPYC, Intel Xeon).", "r²SCAN response to a field in VASP, 4 runs (100 atoms): 2,297 to 3,890 s each on 16 vCPUs (AMD EPYC).", "r²SCAN+rVV10 force constants in VASP, 4 runs (100 atoms): 383 to 742 s each on 16 vCPUs (AMD EPYC, Intel Xeon).", "r²SCAN+rVV10 elastic constants in VASP, 6 runs (100 atoms): 712 to 2,332 s each on 16 vCPUs (AMD EPYC, Intel Xeon).", "HSE06 levels in VASP, 4 runs (100 atoms): 147 to 205 s each on 16 vCPUs (AMD EPYC).", "r²SCAN optical spectrum in VASP, 4 runs (100 atoms): 459 to 632 s each on 16 vCPUs (AMD EPYC)."]}